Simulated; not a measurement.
{"material": "amorphous Al₁O₁.₂₉N₀.₁₄ on monolayer WSe₂", "family": "amorphous insulators on monolayer channels", "design": {"channel": "WSe2", "host": "Al", "guest": null, "share": 0.5, "nitrogen": 0.1}, "what": "one periodic stack of amorphous Al₁O₁.₂₉N₀.₁₄ and monolayer WSe₂, with two interfaces", "formula": "Al61W12H8N9O82Se24", "method": "A stack is periodic, with one perfect trigonal prismatic sheet of 12 formula units between the two faces of a film of the insulator. The film was melted and quenched alone by the learned potential PET-MAD, with every mass set to 25 u, and four hydrogens on each face, which extra anions balance (two H₂O in an oxide). Restraints kept it within 21 Å, the anions apart, and each hydrogen on an anion near its face. That potential, with D3's dispersion, laid the sheet on the film and set the stack's height. Then r²SCAN+rVV10 relaxed its atoms for up to about eight steps at Γ, and r²SCAN at one other k-point lined up the sheet and the film's middle by the potentials at their atoms. The insulator's edges are medians over 6 cells of the glass alone, which PET-MAD quenched and r²SCAN relaxed. They are from PBE0 with 1/ε∞ of exact exchange, in one snapshot of PET-MAD's zero-point and 300 K vibrations. The sheet is cut from the 2H crystal, as r²SCAN+rVV10 relaxes that. Its edges are the free sheet's in HSE06, each moved as spin–orbit coupling moves r²SCAN's. The code is our DFT code, but for the crystal, the spin–orbit shifts and the glass's ε∞, which are VASP's.", "check_against_measurements": {"summary": "This method failed its check, against 20 barriers for holes by photoemission on MoS₂ and WS₂ of one or more layers. A change of insulator was 1.31 eV off (root mean square), where 0.5 was allowed and predicting no change gives 1.28. The values were 1.0 eV off, and the worst, one each of TiO₂ and ZnO, 2.5 eV. Three changes of channel on silica were 0.95 eV off, against 0.57. Six conduction edges by internal photoemission were from 0.4 eV too low to 1.4 eV too high. These figures are from before hydrogen was tethered to the anions in the melt. The channel's gap, which the barrier for electrons subtracts, is unchecked, as are the density, the permittivity and the bonds.", "properties": {}}, "caveats": ["The barriers rest on the dipoles of the film's faces, which the potential and the assumed amount of hydrogen set, and the standard errors leave that out. The potential feels no long-range field, and nothing keeps a film unpolarised. So a stack's barriers are for the film's middle, between faces whose own can differ by 2 eV. An insulator that is grown on a sheet may meet it quite differently, and its screening of the sheet's gap isn't included.", "A stack has a gap if r²SCAN gives it over 0.3 eV at its one k-point. The others are averaged in, and the mean is unsound if they are the majority.", "By our own rule, a cell is partly crystallised if its cations' strongest Bragg peak is over half a perfect crystal's. Glassy ones have 0.15 to 0.4 of it, and some lie between.", "The hybrid's gaps of these glasses can miss those of real films by about 2 eV either way. Silica's is 9.9 eV against a measured 8.9 (Afanas'ev and Stesmans, 2000).", "The quick quench leaves defects in some films, such as molecules of water, or silicon with under four anions."], "this_stack": {"electron_barrier_ev": 1.357, "hole_barrier_ev": 3.358, "r2scan_gap_at_one_k_point_ev": 2.269}, "mean_of_all_stacks": {"electron_barrier_ev": 1.203, "hole_barrier_ev": 3.514, "percent_with_a_gap": 100.0}, "partly_crystallised": false, "strongest_bragg_peak_of_the_cations": 0.192, "closest_pair_across_without_hydrogen": {"atoms": "Se–O", "angstrom": 2.92}, "hydrogens_on_no_anion": 0, "quench_ps": 14.4, "structure_from_learned_potential": {"lattice_angstrom": [[11.424, 0.0, 0.0], [-5.712, 9.894, 0.0], [0.0, 0.0, 25.955]], "sites_fractional": [["W", 0.1769, 0.6645, 0.0595], ["Se", 0.8439, 0.3305, 0.9955], ["Se", 0.8447, 0.3325, 0.1244], ["W", 0.3437, 0.9983, 0.06], ["Se", 0.0104, 0.6648, 0.9956], ["Se", 0.011, 0.6643, 0.1237], ["W", 0.1763, 0.1652, 0.0606], ["Se", 0.8451, 0.8327, 0.9956], ["Se", 0.8437, 0.8311, 0.1241], ["W", 0.3424, 0.4969, 0.0596], ["Se", 0.0112, 0.1651, 0.996], ["Se", 0.0099, 0.1654, 0.1248], ["W", 0.5119, 0.8323, 0.0585], ["Se", 0.1765, 0.4977, 0.9955], ["Se", 0.178, 0.4995, 0.1241], ["W", 0.5104, 0.3331, 0.061], ["Se", 0.1768, 0.9984, 0.9963], ["Se", 0.1768, 0.9978, 0.1239], ["W", 0.6792, 0.6649, 0.0591], ["Se", 0.3426, 0.3302, 0.9968], ["Se", 0.343, 0.3324, 0.1249], ["W", 0.8447, 0.9988, 0.0602], ["Se", 0.5106, 0.6639, 0.9951], ["Se", 0.5118, 0.664, 0.1214], ["W", 0.6786, 0.1656, 0.0604], ["Se", 0.3439, 0.8323, 0.9953], ["Se", 0.3455, 0.8313, 0.1223], ["W", 0.8441, 0.4979, 0.0597], ["Se", 0.5107, 0.1675, 0.9977], ["Se", 0.5105, 0.1647, 0.1244], ["W", 0.0098, 0.8308, 0.06], ["Se", 0.6768, 0.4969, 0.9957], ["Se", 0.6789, 0.4995, 0.1242], ["W", 0.0107, 0.3315, 0.0601], ["Se", 0.6797, 0.0001, 0.9957], ["Se", 0.6762, 0.997, 0.1239], ["Al", 0.3501, 0.2557, 0.4831], ["O", 0.2591, 0.0493, 0.8625], ["Al", 0.4695, 0.5537, 0.424], ["Al", 0.0018, 0.6806, 0.6127], ["Al", 0.3769, 0.1741, 0.5701], ["O", 0.2357, 0.7745, 0.4111], ["O", 0.2901, 0.2081, 0.3405], ["O", 0.9304, 0.6607, 0.4126], ["Al", 0.6287, 0.2064, 0.396], ["Al", 0.0004, 0.5208, 0.3], ["N", 0.3279, 0.7276, 0.3102], ["Al", 0.0817, 0.6969, 0.448], ["Al", 0.7966, 0.3651, 0.6776], ["N", 0.4521, 0.0767, 0.3773], ["N", 0.563, 0.6022, 0.8017], ["Al", 0.4938, 0.6972, 0.77], ["O", 0.1159, 0.8463, 0.489], ["O", 0.3008, 0.6124, 0.6158], ["Al", 0.9637, 0.1664, 0.8189], ["Al", 0.7107, 0.1867, 0.864], ["O", 0.5251, 0.6448, 0.4878], ["O", 0.8612, 0.6486, 0.7665], ["O", 0.0497, 0.3532, 0.8172], ["O", 0.1126, 0.9272, 0.3809], ["Al", 0.7074, 0.7374, 0.3504], ["O", 0.3349, 0.4834, 0.2549], ["O", 0.2743, 0.1176, 0.4428], ["Al", 0.1869, 0.6014, 0.7376], ["O", 0.0641, 0.0571, 0.6907], ["O", 0.6445, 0.1888, 0.4613], ["N", 0.8619, 0.3694, 0.7436], ["O", 0.404, 0.9661, 0.4868], ["O", 0.5743, 0.7004, 0.3056], ["O", 0.1106, 0.5493, 0.2497], ["Al", 0.6778, 0.5745, 0.7639], ["O", 0.1641, 0.2872, 0.6305], ["O", 0.8708, 0.275, 0.6487], ["O", 0.8241, 0.8762, 0.6721], ["O", 0.0976, 0.5195, 0.364], ["Al", 0.9576, 0.2877, 0.7138], ["Al", 0.4831, 0.0535, 0.3088], ["Al", 0.7107, 0.0336, 0.7854], ["O", 0.13, 0.8508, 0.7658], ["O", 0.7314, 0.1367, 0.3708], ["Al", 0.9493, 0.4317, 0.8047], ["O", 0.4331, 0.743, 0.224], ["Al", 0.6855, 0.2991, 0.7713], ["O", 0.3118, 0.3335, 0.8085], ["O", 0.5281, 0.8966, 0.4271], ["O", 0.7356, 0.4657, 0.4805], ["N", 0.9468, 0.1663, 0.553], ["Al", 0.21, 0.3961, 0.7866], ["N", 0.5447, 0.0695, 0.8877], ["O", 0.0826, 0.1454, 0.8507], ["Al", 0.1191, 0.9785, 0.4459], ["Al", 0.5038, 0.8023, 0.2882], ["O", 0.6444, 0.6046, 0.4014], ["O", 0.7004, 0.6126, 0.6963], ["Al", 0.9879, 0.9225, 0.6467], ["Al", 0.8773, 0.5295, 0.5208], ["O", 0.2556, 0.2133, 0.5448], ["O", 0.8005, 0.3547, 0.8432], ["Al", 0.7455, 0.5302, 0.4174], ["O", 0.1244, 0.2899, 0.734], ["Al", 0.2833, 0.0625, 0.3564], ["O", 0.8782, 0.5345, 0.6523], ["Al", 0.2504, 0.1953, 0.8545], ["Al", 0.1615, 0.7686, 0.8175], ["O", 0.8025, 0.1045, 0.8475], ["O", 0.2963, 0.718, 0.512], ["O", 0.0314, 0.5705, 0.4934], ["O", 0.5686, 0.4484, 0.2879], ["Al", 0.8722, 0.6528, 0.6971], ["O", 0.8411, 0.7296, 0.3241], ["N", 0.8685, 0.1159, 0.7492], ["Al", 0.7568, 0.1638, 0.3], ["O", 0.5805, 0.9777, 0.2935], ["Al", 0.5959, 0.0224, 0.4971], ["Al", 0.2733, 0.3172, 0.3802], ["Al", 0.8715, 0.0272, 0.5074], ["O", 0.5607, 0.8629, 0.5251], ["O", 0.3196, 0.8278, 0.8366], ["Al", 0.2774, 0.5947, 0.2541], ["Al", 0.4885, 0.0454, 0.6014], ["Al", 0.2669, 0.8624, 0.5299], ["O", 0.614, 0.1242, 0.5533], ["O", 0.6112, 0.4009, 0.789], ["O", 0.3225, 0.001, 0.5729], ["O", 0.7989, 0.8523, 0.5304], ["O", 0.0395, 0.9811, 0.5843], ["Al", 0.6523, 0.2825, 0.5158], ["Al", 0.9043, 0.9887, 0.7258], ["O", 0.6273, 0.218, 0.2931], ["O", 0.262, 0.7496, 0.7017], ["O", 0.7605, 0.0454, 0.4682], ["Al", 0.7033, 0.989, 0.4053], ["Al", 0.6234, 0.7512, 0.5414], ["O", 0.0851, 0.6005, 0.7923], ["O", 0.2053, 0.8167, 0.216], ["O", 0.3049, 0.9766, 0.2986], ["Al", 0.3946, 0.9342, 0.421], ["O", 0.4751, 0.9082, 0.6291], ["O", 0.5649, 0.8751, 0.7991], ["N", 0.0277, 0.7939, 0.667], ["Al", 0.987, 0.7676, 0.3544], ["Al", 0.4502, 0.1975, 0.6862], ["O", 0.3668, 0.6366, 0.4213], ["O", 0.0677, 0.7062, 0.3153], ["Al", 0.2035, 0.8713, 0.7032], ["Al", 0.6663, 0.3866, 0.3074], ["Al", 0.6488, 0.725, 0.6648], ["Al", 0.9557, 0.8542, 0.532], ["O", 0.9021, 0.9091, 0.7822], ["Al", 0.4876, 0.429, 0.8226], ["O", 0.6268, 0.278, 0.704], ["O", 0.999, 0.989, 0.4822], ["Al", 0.2216, 0.7982, 0.2817], ["O", 0.3903, 0.4824, 0.3591], ["O", 0.1042, 0.2725, 0.3883], ["Al", 0.174, 0.4496, 0.6345], ["O", 0.032, 0.7828, 0.8546], ["Al", 0.1939, 0.6099, 0.5601], ["O", 0.3033, 0.5717, 0.7731], ["O", 0.835, 0.5036, 0.2858], ["O", 0.6182, 0.125, 0.7945], ["Al", 0.2665, 0.6539, 0.3738], ["O", 0.3649, 0.3807, 0.4434], ["Al", 0.4626, 0.5113, 0.2969], ["O", 0.9076, 0.6816, 0.5568], ["Al", 0.9707, 0.8114, 0.7932], ["O", 0.4289, 0.3223, 0.8801], ["O", 0.4904, 0.2028, 0.6201], ["O", 0.4888, 0.2707, 0.5195], ["O", 0.9099, 0.331, 0.3145], ["O", 0.3631, 0.2815, 0.6968], ["O", 0.1541, 0.732, 0.5817], ["O", 0.0732, 0.4447, 0.5812], ["O", 0.8136, 0.3709, 0.5532], ["O", 0.1033, 0.4684, 0.6926], ["Al", 0.4061, 0.757, 0.6596], ["O", 0.6099, 0.6874, 0.6015], ["O", 0.341, 0.0278, 0.6969], ["Al", 0.908, 0.2915, 0.5788], ["O", 0.6883, 0.3806, 0.3777], ["O", 0.8337, 0.124, 0.2511], ["N", 0.519, 0.7327, 0.702], ["Al", 0.025, 0.3451, 0.361], ["O", 0.7543, 0.8906, 0.3771], ["Al", 0.0967, 0.1686, 0.5746], ["Al", 0.4452, 0.746, 0.4763], ["Al", 0.4819, 0.9516, 0.8338], ["Al", 0.197, 0.2274, 0.6905], ["H", 0.7828, 0.0373, 0.2355], ["H", 0.232, 0.9091, 0.2086], ["H", 0.8387, 0.5918, 0.2852], ["H", 0.4786, 0.7193, 0.198], ["H", 0.3439, 0.0585, 0.8742], ["H", 0.0832, 0.8674, 0.874], ["H", 0.5229, 0.0325, 0.9239], ["H", 0.4786, 0.3003, 0.9045]]}, "structure_after_r2scan": {"lattice_angstrom": [[11.424, 0.0, 0.0], [-5.712, 9.894, 0.0], [0.0, 0.0, 25.955]], "sites_fractional": [["W", 0.1869, 0.673, 0.0583], ["Se", 0.8527, 0.3375, 0.994], ["Se", 0.8534, 0.3397, 0.1233], ["W", 0.3529, 0.0055, 0.0588], ["Se", 0.0197, 0.6721, 0.9939], ["Se", 0.0195, 0.671, 0.1228], ["W", 0.186, 0.1729, 0.0593], ["Se", 0.8549, 0.8406, 0.9936], ["Se", 0.8536, 0.8388, 0.1229], ["W", 0.3517, 0.505, 0.0584], ["Se", 0.0204, 0.173, 0.9945], ["Se", 0.0193, 0.1727, 0.1237], ["W", 0.5206, 0.8402, 0.0572], ["Se", 0.1857, 0.5054, 0.994], ["Se", 0.187, 0.5071, 0.1231], ["W", 0.5193, 0.3416, 0.0598], ["Se", 0.1865, 0.0064, 0.9946], ["Se", 0.186, 0.0053, 0.1229], ["W", 0.6892, 0.6728, 0.0575], ["Se", 0.3514, 0.3386, 0.9951], ["Se", 0.352, 0.3403, 0.1241], ["W", 0.854, 0.0061, 0.0587], ["Se", 0.5199, 0.6715, 0.9935], ["Se", 0.5223, 0.6725, 0.1203], ["W", 0.6871, 0.1728, 0.0591], ["Se", 0.3527, 0.8397, 0.9935], ["Se", 0.3552, 0.8393, 0.1219], ["W", 0.8528, 0.5051, 0.0581], ["Se", 0.5198, 0.1763, 0.9963], ["Se", 0.5196, 0.1729, 0.1236], ["W", 0.0197, 0.8384, 0.0585], ["Se", 0.6857, 0.5045, 0.9937], ["Se", 0.6885, 0.5077, 0.1232], ["W", 0.0198, 0.3392, 0.0589], ["Se", 0.689, 0.0076, 0.9941], ["Se", 0.6857, 0.0045, 0.1229], ["Al", 0.3491, 0.2577, 0.4845], ["O", 0.2573, 0.0404, 0.8575], ["Al", 0.4683, 0.5549, 0.4238], ["Al", 0.0002, 0.6775, 0.6127], ["Al", 0.3746, 0.1716, 0.5708], ["O", 0.2338, 0.775, 0.4109], ["O", 0.2877, 0.2077, 0.3413], ["O", 0.926, 0.6612, 0.4105], ["Al", 0.6252, 0.2066, 0.3958], ["Al", 0.9979, 0.5214, 0.2997], ["N", 0.3257, 0.7279, 0.3095], ["Al", 0.077, 0.6956, 0.4461], ["Al", 0.7957, 0.3623, 0.678], ["N", 0.4487, 0.0762, 0.3765], ["N", 0.561, 0.5967, 0.8029], ["Al", 0.4925, 0.6931, 0.7719], ["O", 0.1126, 0.8446, 0.4885], ["O", 0.302, 0.6126, 0.6197], ["Al", 0.9624, 0.1634, 0.8197], ["Al", 0.7069, 0.1812, 0.8635], ["O", 0.5244, 0.6459, 0.4876], ["O", 0.8565, 0.6427, 0.7661], ["O", 0.0474, 0.3504, 0.8176], ["O", 0.1117, 0.9279, 0.3805], ["Al", 0.7057, 0.7386, 0.3496], ["O", 0.3319, 0.4821, 0.2551], ["O", 0.2732, 0.1181, 0.4453], ["Al", 0.1854, 0.6013, 0.7404], ["O", 0.0632, 0.0548, 0.6915], ["O", 0.6402, 0.188, 0.4612], ["N", 0.8603, 0.3668, 0.7443], ["O", 0.4007, 0.9625, 0.4868], ["O", 0.5716, 0.6998, 0.3051], ["O", 0.1082, 0.5492, 0.2496], ["Al", 0.6729, 0.5685, 0.7635], ["O", 0.1613, 0.286, 0.632], ["O", 0.8732, 0.2756, 0.6489], ["O", 0.8231, 0.8722, 0.6724], ["O", 0.0963, 0.5213, 0.364], ["Al", 0.957, 0.2863, 0.7152], ["Al", 0.4815, 0.0527, 0.308], ["Al", 0.7091, 0.0291, 0.7857], ["O", 0.1241, 0.8453, 0.7675], ["O", 0.7269, 0.1363, 0.3709], ["Al", 0.9466, 0.4296, 0.806], ["O", 0.4307, 0.7404, 0.2232], ["Al", 0.6846, 0.2954, 0.7715], ["O", 0.3106, 0.3322, 0.8101], ["O", 0.527, 0.8992, 0.4276], ["O", 0.7313, 0.4654, 0.4803], ["N", 0.9473, 0.1677, 0.5526], ["Al", 0.2089, 0.3942, 0.7879], ["N", 0.5412, 0.0659, 0.8876], ["O", 0.0817, 0.1405, 0.8503], ["Al", 0.1182, 0.9796, 0.4458], ["Al", 0.5016, 0.802, 0.2873], ["O", 0.6431, 0.6056, 0.4008], ["O", 0.6965, 0.6077, 0.6959], ["Al", 0.9874, 0.9203, 0.6471], ["Al", 0.8745, 0.5289, 0.52], ["O", 0.2541, 0.2128, 0.5463], ["O", 0.797, 0.3495, 0.8436], ["Al", 0.7429, 0.53, 0.4171], ["O", 0.1239, 0.2878, 0.7352], ["Al", 0.2805, 0.0608, 0.3543], ["O", 0.8756, 0.5316, 0.6522], ["Al", 0.2492, 0.1875, 0.8526], ["Al", 0.1582, 0.7683, 0.8204], ["O", 0.8004, 0.1005, 0.8476], ["O", 0.2942, 0.7144, 0.513], ["O", 0.0233, 0.5676, 0.4899], ["O", 0.5663, 0.4485, 0.2877], ["Al", 0.8689, 0.6495, 0.697], ["O", 0.8403, 0.7351, 0.3223], ["N", 0.8677, 0.1137, 0.7498], ["Al", 0.7555, 0.1645, 0.3006], ["O", 0.5788, 0.9774, 0.2927], ["Al", 0.5933, 0.0217, 0.4966], ["Al", 0.2722, 0.3174, 0.3809], ["Al", 0.8702, 0.0274, 0.5075], ["O", 0.5584, 0.8627, 0.5255], ["O", 0.317, 0.8207, 0.8373], ["Al", 0.2745, 0.5933, 0.2536], ["Al", 0.4869, 0.0424, 0.6013], ["Al", 0.2623, 0.8592, 0.5291], ["O", 0.612, 0.1228, 0.5533], ["O", 0.6088, 0.3956, 0.7888], ["O", 0.3208, 0.9978, 0.5726], ["O", 0.7975, 0.8527, 0.5311], ["O", 0.0387, 0.9803, 0.5847], ["Al", 0.6502, 0.2818, 0.5161], ["Al", 0.9024, 0.9857, 0.7261], ["O", 0.6256, 0.218, 0.293], ["O", 0.2615, 0.7499, 0.7044], ["O", 0.7585, 0.0452, 0.4684], ["Al", 0.7014, 0.9898, 0.4054], ["Al", 0.6216, 0.7513, 0.5415], ["O", 0.0821, 0.5989, 0.7945], ["O", 0.2013, 0.8155, 0.2148], ["O", 0.3036, 0.9767, 0.297], ["Al", 0.3918, 0.9349, 0.4208], ["O", 0.4743, 0.9094, 0.6325], ["O", 0.5635, 0.8711, 0.8004], ["N", 0.0265, 0.7906, 0.6676], ["Al", 0.9846, 0.7697, 0.3529], ["Al", 0.4485, 0.1956, 0.6872], ["O", 0.3671, 0.6391, 0.4207], ["O", 0.0658, 0.7072, 0.3147], ["Al", 0.2, 0.8692, 0.7052], ["Al", 0.6641, 0.3865, 0.3071], ["Al", 0.6463, 0.7216, 0.6653], ["Al", 0.9544, 0.8541, 0.5321], ["O", 0.8961, 0.9025, 0.7821], ["Al", 0.4867, 0.4233, 0.8238], ["O", 0.6256, 0.2745, 0.7042], ["O", 0.996, 0.9871, 0.4819], ["Al", 0.2188, 0.7974, 0.2803], ["O", 0.3889, 0.4821, 0.3592], ["O", 0.1036, 0.2751, 0.3888], ["Al", 0.1722, 0.4484, 0.6372], ["O", 0.02, 0.7714, 0.8555], ["Al", 0.203, 0.6136, 0.5644], ["O", 0.3015, 0.5698, 0.7748], ["O", 0.8327, 0.5042, 0.2857], ["O", 0.6168, 0.1207, 0.7947], ["Al", 0.2652, 0.6554, 0.3735], ["O", 0.364, 0.3818, 0.4441], ["Al", 0.4598, 0.5104, 0.2969], ["O", 0.9069, 0.6817, 0.557], ["Al", 0.9635, 0.8041, 0.7939], ["O", 0.428, 0.3089, 0.8792], ["O", 0.4861, 0.1971, 0.6211], ["O", 0.4872, 0.2702, 0.5207], ["O", 0.9072, 0.3329, 0.3157], ["O", 0.3632, 0.2818, 0.6976], ["O", 0.1533, 0.7305, 0.5822], ["O", 0.0762, 0.4476, 0.5824], ["O", 0.8129, 0.3707, 0.5528], ["O", 0.1027, 0.4684, 0.6951], ["Al", 0.4067, 0.7584, 0.6632], ["O", 0.6064, 0.6872, 0.6017], ["O", 0.335, 0.0273, 0.6995], ["Al", 0.9101, 0.2938, 0.5786], ["O", 0.6852, 0.3805, 0.3774], ["O", 0.8391, 0.1252, 0.2548], ["N", 0.5193, 0.7303, 0.7039], ["Al", 0.0244, 0.3472, 0.3611], ["O", 0.7504, 0.8907, 0.3767], ["Al", 0.0953, 0.1688, 0.5757], ["Al", 0.4434, 0.7464, 0.4764], ["Al", 0.4787, 0.9458, 0.8345], ["Al", 0.1962, 0.2256, 0.6917], ["H", 0.7937, 0.0374, 0.2393], ["H", 0.2311, 0.9087, 0.2073], ["H", 0.8363, 0.5921, 0.2838], ["H", 0.4769, 0.7137, 0.1988], ["H", 0.3402, 0.0502, 0.8719], ["H", 0.0544, 0.8455, 0.88], ["H", 0.5159, 0.0301, 0.9238], ["H", 0.4782, 0.2791, 0.9]]}, "definitions": "The barrier for holes is the channel's valence edge less the insulator's, and that for electrons is the insulator's conduction edge less the channel's. By our own rule, the glass's valence edge passes over one filled level for every 20 anions, which in oxides usually puts it 0.2 to 0.7 eV under the highest, and with nitrogen can put it further. Its conduction edge passes over up to as many empty levels that are spread over fewer than ten atoms.", "run_times": ["r²SCAN and HSE06 on the channel in our DFT code, 2 runs (3 to 12 atoms): 24 to 45 s each on 16 vCPUs (AMD EPYC, Intel Xeon).", "melt, quench and vibrations of the glass with PET-MAD, 6 runs (124 atoms): 1,336 to 3,092 s each on 4 vCPUs (AMD EPYC, Intel Xeon).", "r²SCAN relaxation of the glass in our DFT code, 6 runs (124 atoms): 96 to 401 s each on 16 vCPUs (AMD EPYC, Intel Xeon).", "levels of the glass in our DFT code, once with HSE06 and twice with dielectric-dependent PBE0, 6 runs (124 atoms): 102 to 258 s each on 16 vCPUs (AMD EPYC, Intel Xeon).", "melt and quench of the film with PET-MAD, 16 runs (160 atoms): 1,714 to 3,637 s each on 4 vCPUs (AMD EPYC).", "relaxation of the sheet on the film with PET-MAD and D3, 16 runs (196 atoms): 325 to 859 s each on 4 vCPUs (AMD EPYC, Intel Xeon).", "r²SCAN+rVV10 relaxation of the stack in our DFT code, 16 runs (196 atoms): 58 to 157 s each on 16 vCPUs (AMD EPYC, Intel Xeon)."]}